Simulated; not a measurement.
{"formula": "HfMnIr2", "space_group": "Pmmm", "property": "Mössbauer parameters", "of": {"nucleus": "193Ir"}, "method": {"name": "r²SCAN", "program": "dft", "known_error": "These runs use the DFT code's usual PAW data, as the ground state did."}, "notes": ["The hyperfine field rests on the calculated magnetic order, leaves out its orbital and dipolar parts, which can be as large, and isn't given as a value. It has hardly been tested at this nucleus, and may be several times off.", "Spin–orbit coupling is left out, which can move the gradients at and beside Hf and Ir. In our tests it moved some heavy elements' by next to nothing, and Bi's in Bi₂Se₃ by over half.", "The gradients are those of the magnetic state, whose order, uneven filling of the orbitals or slight distortion can give a site a gradient or an asymmetry that the structure's symmetry forbids.", "Where the asymmetry is near 1, the signs and Vzz's axis say little.", "The remaining notes are on the crystal's structure and ground state.", "r²SCAN can give a metal moments that are too large, or that the real one lacks, and can choose the wrong order."], "caution": "The crystal's structure or ground state is in some doubt; see the notes after the results.", "structure": {"cell": {"a": 3.067, "b": 3.457, "c": 5.938}, "sites": [["Hf", "1a", 0, 0, 0], ["Mn", "1c", 0, 0, 0.5], ["Ir", "2t", 0.5, 0.5, 0.2605]], "relaxed_in": "r²SCAN", "starting_structure": "a calculated one from the Alexandria database"}, "values": {"sites": {"Ir": {"isomer_shift_mm_per_s": 0.66, "quadrupole_splitting_mm_per_s": 2.03, "Vzz_1e21_V_per_m2": 11.5, "asymmetry": 0.96, "Vzz_axis": "along b", "contact_hyperfine_field_T": null}}}, "ground_state": {"method": "r²SCAN", "program": "dft", "energy_above_hull_meV_per_atom": 45, "magnetic_order": "antiferromagnetic"}, "notes_on_the_results": {"notes": ["The parameters are for atoms at rest. Velocities are for the γ ray of 73 keV. The splitting has the sign of eQVzz, for the ground level's tabulated quadrupole moment Q of +751 mb (Stone, IAEA, INDC(NDS)-0833, 2021).", "At Ir the calculation gives a contact hyperfine field of zero.", "By Löwdin's projections in the DFT code, Ir's d orbitals hold 8.10 electrons, and dxy + dx²−y² − (dxz + dyz)/2 − dz² is −0.09, with z along the axis of Vzz. These counts move charge from anions to cations, so they compare only between sites with like neighbours, and to about 0.03 electron. A positive imbalance makes Vzz more positive, but uneven p orbitals, which aren't counted, often outweigh it.", "The isomer shift is against Ir metal, from the density at the nucleus by a straight line that is fitted to the measured shifts of 7 sites. So few sites make the known error itself unsure, and five of them are complex ions, which we calculated in salts of our own choice.", "The remaining notes are on the crystal's structure and ground state.", "The crystal's relaxation began in space group P4/mmm with 4 atoms in the primitive cell, and didn't keep that symmetry.", "The crystal lies 45 meV per atom above another structure of this formula, one from OQMD in space group P4/mmm.", "Against the structure on which the magnetic orders were first compared, the lowest one's relaxation strains the crystal by up to 6.8%."]}, "run_times": {"this_property": ["r²SCAN single point with electric field gradients (8 atoms, 3,200 k-points, spin-polarised): 88 s on 16 vCPUs (Intel Xeon).", "r²SCAN single point with electric field gradients on a coarser k-mesh as a check (8 atoms, 1,536 k-points, spin-polarised): 3.5 min on 16 vCPUs (Intel Xeon).", "r²SCAN single point (8 atoms, 720 k-points, spin-polarised): 20 s on 16 vCPUs (AMD EPYC).", "Together these used 84 vCPU-minutes."]}}